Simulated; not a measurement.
{"formula": "CaRhIrGe2", "space_group": "I-4m2", "property": "orbital make-up of the electronic states", "method": {"name": "r²SCAN, with Löwdin's projections of the states", "program": "our DFT code", "known_error": "In our tests on 61 crystals, our DFT code and VASP agreed within 0.05 eV on a centre and 1 point on a share nine times in ten, but another choice of orbitals often changes a share by 10 to 60% of itself, and typically moves a centre by 0.1 eV, or by 0.3 for an early metal's d and 0.7 for a metal's p."}, "notes": ["Our DFT code projects the states on free atoms' orbitals, made orthogonal by Löwdin's method, and our own script averages over energy, so counts and shares are approximate.", "A shell's centre is the mean energy of the middle 80% of its filled states, over all its element's atoms, and its marks are the means around their 10% and 90% points. Its count includes its share of the bonds, so a formally empty shell has one too.", "Energies are from the Fermi level, and states are counted down to −12 eV, or −17 for Ge 4s and Ge 4p. A shell may have gaps between its marks, so its centre is a mean and needn't be a level. Weight in a distant band can pull a mark far out, and the centre too.", "Densities of states are of both spins, and are converged to about 5%, except beside narrow peaks and in dips. Those at the Fermi level are averaged over about 0.1 eV, so beside a steep edge they take in its tail.", "The rest of the states lies in shells that aren't named, such as most elements' outer s, or in no orbital, as between the atoms. Most metals' empty p shells aren't projected on, so their neighbours' counts and shares take in part of that weight.", "The empty d shell of Ca is projected on for the shares, and not for the counts.", "The d shell of Ca is wide enough to take in part of the neighbours' states, so its weight at the Fermi level can be too high.", "These states are calculated without spin–orbit coupling, which would split Ir 5d."], "values": {"filled_shells": {"Rh 4d": {"electrons_per_atom": 8.4, "centre_eV": -3.02, "lower_mark_eV": -5.3, "upper_mark_eV": -1.4}, "Ir 5d": {"electrons_per_atom": 8.2, "centre_eV": -3.24, "lower_mark_eV": -5.5, "upper_mark_eV": -1.4}, "Ge 4s": {"electrons_per_atom": 1.5, "centre_eV": -9.49, "lower_mark_eV": -11.1, "upper_mark_eV": -3.5}, "Ge 4p": {"electrons_per_atom": 3.0, "centre_eV": -3.98, "lower_mark_eV": -6.6, "upper_mark_eV": -1.2}}, "states_at_the_fermi_level_per_eV_per_atom": 0.25, "mean_states_per_eV_per_atom_in_ranges_from_the_fermi_level": {"−1.5 to 0 eV": 0.38, "−0.3 to 0 eV": 0.26, "0 to 0.3 eV": 0.27, "0 to 1.5 eV": 0.49}, "shares_at_the_fermi_level_percent": {"Ge 4p": 28, "Ir 5d": 20, "Rh 4d": 19, "Ca 3d": 14, "Ge 4s": 5, "the rest": 12}, "states_at_the_fermi_level_per_eV_per_atom_of_its_element": {"Ca 3d": 0.18, "Rh 4d": 0.25, "Ir 5d": 0.26, "Ge 4s": 0.033, "Ge 4p": 0.18}}, "structure": {"cell": {"a": 4.151, "c": 10.388}, "sites": [["Ca", "2a", 0, 0, 0], ["Rh", "2c", 0, 0.5, 0.25], ["Ir", "2d", 0, 0.5, 0.75], ["Ge", "4e", 0, 0, 0.3741]], "relaxed_in": "r²SCAN", "starting_structure": "a calculated one from the Open Quantum Materials Database"}, "ground_state": {"method": "r²SCAN", "program": "our DFT code", "energy_above_hull_meV_per_atom": 0, "magnetic_order": "none"}, "notes_on_the_results": {"notes": ["Within 1.5 eV of the Fermi level the density of states, per eV and atom and averaged over about 0.1 eV, is highest (0.76) at +1.25 eV. Within 1.5 eV of the Fermi level it is lowest (0.25) at the Fermi level."]}, "run_times": {"this_property": ["Our DFT code, r²SCAN single point with density of states, 2 runs (5 atoms, 9×9×9 k-mesh, 17×17×17 k-mesh for the density of states): 50 to 54 s each on 4 vCPUs (AMD EPYC).", "Of these, the runs added for the analysis of the shells (methods run: r²SCAN) used 3.3 vCPU-minutes.", "Of these, the runs added for the analysis of the Fermi level (methods run: r²SCAN) used 3.6 vCPU-minutes.", "A calculation may also rest on runs that weren't added for it."]}}